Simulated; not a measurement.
{"formula": "Nb4AgAu5", "space_group": "P4/mmm", "property": "relaxed structure and formation energy", "method": {"name": "r²SCAN", "program": "our DFT code", "known_error": "On alloys and other crystals with few anions or none in our tests, it missed measured formation enthalpies by 0.05 eV per atom and volumes by 1.5% on average. Its competing phases and elements may have used any of our builds. Put on one zero, their energies agreed within 0.13 meV per atom in nine of ten, but about one magnetic run in fifty ended in another state."}, "notes": ["A learned potential took the relaxation's first steps, and DFT finished it. No distortion of lower symmetry was looked for, except any that an order of spins or orbitals brings, so the crystal may be unstable against one.", "The values with spin–orbit coupling rest on a further run, with no atom moved. All the others leave it out. In our tests on six compounds, our DFT code and VASP differed by 0.01 eV per atom on average in the coupling's effect on the formation energy.", "The hull is built from a list of measured and predicted phases of these elements, in the same method. Most of those were relaxed by a learned potential and then loosely by DFT, which in a few left the potential's cell as it was.", "In our tests the cohesive energies of 22 transition metals missed by 0.4 eV per atom on average, and a compound carries its elements' errors in proportion.", "The states at the Fermi level are averaged over about 0.1 eV.", "A label such as Nb1 counts that element's sites, in the structure's order.", "The formation energy is relative to bcc Nb, fcc Ag and fcc Au.", "Our list of phases has no other structure of this formula, so none was compared."], "values": {"formation_energy_eV_per_atom": -0.127, "energy_above_hull_meV_per_atom": 37, "cohesive_energy_eV_per_atom": 4.7, "band_gap_eV": 0.0, "states_at_fermi_level_per_eV_per_atom": 0.62, "unenhanced_sommerfeld_coefficient_mJ_per_K2_per_mol_of_atoms": 1.47, "density_g_per_cm3": 13.98, "volume_Å3_per_atom": 17.39, "magnetic_order": "none", "formation_energy_with_spin_orbit_eV_per_atom": -0.158, "band_gap_with_spin_orbit_eV": 0.0, "states_at_fermi_level_with_spin_orbit_per_eV_per_atom": 0.65, "dimensions_of_bonding": 3, "is_polar": false, "nearest_neighbours_Å": {"Ag–Ag": 2.89, "Au–Au": 2.89, "Nb–Au": 2.89, "Nb–Nb": 2.89}, "neighbours": {"Nb1": "8 Au (4 at 2.89 and 4 at 2.92 Å) and 4 Nb at 2.89 Å [cuboctahedron]", "Nb2": "4 Nb at 2.89 Å and 8 Au at 2.92 Å [cuboctahedron]", "Ag": "4 Ag at 2.89 Å and 8 Au at 2.94 Å [cuboctahedron]", "Au1": "4 Au at 2.89 Å and 8 Nb at 2.92 Å [cuboctahedron]", "Au2": "4 Nb at 2.89 Å, 4 Au at 2.89 Å and 4 Ag at 2.94 Å [cuboctahedron]", "Au3": "4 Au at 2.89 Å and 8 Nb at 2.92 Å [cuboctahedron]"}, "lowest_mixture_of_other_formulas": [{"formula": "NbAu2", "space_group": "P6/mmm", "share_of_atoms": 0.45, "formation_energy_eV_per_atom": -0.168, "structure_is_from": "the Materials Project"}, {"formula": "Nb3Au2", "space_group": "I4/mmm", "share_of_atoms": 0.417, "formation_energy_eV_per_atom": -0.193, "structure_is_from": "the Materials Project"}, {"formula": "Ag3Au", "space_group": "Pm-3m", "share_of_atoms": 0.133, "formation_energy_eV_per_atom": -0.059, "structure_is_from": "the Materials Project"}], "energy_above_that_mixture_meV_per_atom": 37}, "structure": {"cell": {"a": 2.892, "c": 20.793}, "sites": [["Nb", "2g", 0, 0, 0.1998], ["Nb", "2g", 0, 0, 0.3999], ["Ag", "1a", 0, 0, 0], ["Au", "1d", 0.5, 0.5, 0.5], ["Au", "2h", 0.5, 0.5, 0.1017], ["Au", "2h", 0.5, 0.5, 0.2998]], "relaxed_in": "r²SCAN", "before_relaxation": {"source": "a calculated one from the Alexandria database", "space_group": "P4/mmm", "cell": {"a": 2.923, "c": 20.872}, "sites": [["Nb", "2g", 0, 0, 0.2005], ["Nb", "2g", 0, 0, 0.4003], ["Ag", "1a", 0, 0, 0], ["Au", "1d", 0.5, 0.5, 0.5], ["Au", "2h", 0.5, 0.5, 0.1026], ["Au", "2h", 0.5, 0.5, 0.3004]]}}, "notes_on_the_results": {"notes": ["No lower state came from starting with parallel or opposed spins."]}, "run_times": {"relaxation_and_ground_state": ["The learned potential PET-MAD, first guess at the structure, which DFT may not use (10 atoms): 11 s on 4 vCPUs (AMD EPYC).", "Our DFT code, r²SCAN single point, 11 runs (10 atoms): from 10 s (196 k-points, light settings) to 29 s (196 k-points, spin-polarised, light settings) on 4 vCPUs (AMD EPYC), summing to 3.5 min.", "Our DFT code, r²SCAN single point, 3 runs (20 atoms, spin-polarised, light settings): from 16 s (121 k-points) to 20 s (100 k-points) on 16 vCPUs (AMD EPYC), summing to 52 s.", "Our DFT code, r²SCAN relaxation, 2 runs (10 atoms): 9 s (242 k-points, 5 steps) and 15 s (576 k-points, 4 steps) on 16 vCPUs (AMD EPYC).", "Our DFT code, r²SCAN single point with band energies (10 atoms, 242 k-points, bands at 147 k-points): 11 s on 16 vCPUs (AMD EPYC).", "Our DFT code, r²SCAN single point with density of states (10 atoms, 98 k-points, 784-point k-mesh for the density of states): 20 s on 4 vCPUs (AMD EPYC).", "Our DFT code, r²SCAN+SOC single point with density of states (10 atoms, 98 k-points, 784-point k-mesh for the density of states): 25 s on 16 vCPUs (AMD EPYC).", "Together these used 46 vCPU-minutes."]}}